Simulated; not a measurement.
{"formula": "Sr2(CN2)F2", "space_group": "P-3m1", "property": "band gap", "method": {"name": "HSE06, without phonons or spin–orbit coupling, but for the values that name the coupling", "program": "dft", "known_error": "In our tests on ten ionic halides to which it gave 4 to 6 eV, HSE06 was 1.1 to 2.6 eV narrower than the measured band gap."}, "structure": {"cell": {"a": 4.032, "c": 8.355}, "sites": [["Sr", "2d", "1/3", "2/3", 0.2963], ["C", "1a", 0, 0, 0], ["N", "2c", 0, 0, 0.1472], ["F", "2d", "1/3", "2/3", 0.5962]], "relaxed_in": "r²SCAN", "starting_structure": "a calculated one, made by putting other elements into a structure from the Materials Project or the Crystallography Open Database and relaxing it with the learned potential PET-OMat"}, "values": {"band_gap_eV": 5.0, "gap_type": "direct", "valence_top_at": "Γ", "conduction_bottom_at": "Γ", "least_direct_gap_eV": 5.0, "band_gap_with_spin_orbit_eV": 4.99}, "ground_state": {"method": "r²SCAN", "program": "dft", "energy_above_hull_meV_per_atom": 7, "band_gap_eV": 4.12, "magnetic_order": "none"}, "notes_on_the_results": {"notes": ["The gap with spin–orbit coupling is HSE06's, less the 0.01 eV that the coupling takes from the gap in r²SCAN on this structure."]}, "run_times": {"this_property": ["HSE06 single point with band energies (7 atoms, 75 k-points, bands at 5 k-points): 9 s on 16 vCPUs (AMD EPYC).", "r²SCAN+SOC single point with band energies (7 atoms, 108 k-points, with a search for the band edges over many further k-points): 8 s on 16 vCPUs (AMD EPYC).", "Together these used 4.5 vCPU-minutes.", "Of these, the runs added for a study of the band edges with spin–orbit coupling (methods run: r²SCAN+SOC) used 2.1 vCPU-minutes.", "A calculation may also rest on runs that weren't added for it."]}}